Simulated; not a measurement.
{"formula": "Y4Co2Pd", "space_group": "Cm", "property": "Bader charges", "method": {"name": "r²SCAN, with Bader's analysis of the density", "program": "our DFT code", "known_error": "In our tests on over 100 crystals, our DFT code's and VASP's mean charges of an element differed by 0.01 e in the median, and by about 0.3 e at most, in perchlorates, where our DFT code's match a calculation with all the electrons."}, "notes": ["Sites are numbered by element in the order of the structure's list, and are given only where an element's atoms differ by 0.05 e or more.", "A Bader charge is not an oxidation state: in a salt it's usually smaller, and in an alloy it also counts how the atoms share the space.", "Our own script averages the atoms' charges, and gives any maximum of the density on a bond between two like atoms of a non-metal or metalloid to those atoms.", "Electrons between the atoms, as in an electride, count as an atom's unless the density has a maximum there.", "The remaining notes are on the crystal's structure and ground state.", "r²SCAN puts the magnetic metals Cr, Fe and Co too low in energy beside many of their compounds, so one that has been made can seem unstable, most of all where that element is among its competing phases.", "r²SCAN can give a metal moments that are too large, or that the real one lacks, and can choose the wrong order."], "structure": {"cell": {"a": 11.128, "b": 8.365, "c": 7.545, "beta": 109.81}, "sites": [["Y", "2a", 0.0045, 0, 0.0316], ["Y", "2a", 0.0089, 0, 0.5072], ["Y", "2a", 0.5, 0, 1], ["Y", "2a", 0.5075, 0, 0.5312], ["Y", "4b", 0.221, 0.2478, 0.8761], ["Y", "4b", 0.238, 0.2717, 0.3737], ["Co", "2a", 0.7749, 0, 0.1366], ["Co", "2a", 0.8121, 0, 0.6886], ["Co", "4b", 0.4391, 0.276, 0.7297], ["Pd", "2a", 0.2849, 0, 0.6329], ["Pd", "2a", 0.2932, 0, 0.1755]], "relaxed_in": "r²SCAN", "starting_structure": "a calculated one from the Alexandria database"}, "values": {"mean_charges_e": {"Y": 1.38, "Co": -1.8, "Pd": -1.94}, "charges_of_unlike_sites_e": {"Y1": 1.34, "Y2": 1.34, "Y3": 1.4, "Y4": 1.37, "Y5": 1.48, "Y6": 1.34, "Co1": -2.23, "Co2": -1.54, "Co3": -1.71, "Pd1": -1.82, "Pd2": -2.07}, "mean_basin_volumes_Å3": {"Y": 19.4, "Co": 27.6, "Pd": 32.2}}, "ground_state": {"method": "r²SCAN", "program": "our DFT code", "energy_above_hull_meV_per_atom": 102, "magnetic_order": "antiferromagnetic"}, "run_times": {"this_property": ["Our DFT code, r²SCAN single point with Bader charges (28 atoms, 144 k-points, spin-polarised): 2.9 min on 16 vCPUs (AMD EPYC)."]}}